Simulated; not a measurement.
{"material": "amorphous In₁₁Se₈₉", "nominal_atomic_percent": {"In": 11.0, "Se": 89.0}, "how_its_cells_were_made": "A learned potential (a NEP) cooled 6 melts of about 100 atoms (starting temperature 1200 K) at 0.7 K/ps, under 0.3 GPa, and another, PET-MAD, annealed them. VASP, in r²SCAN+rVV10 without spin, then relaxed each glass's atoms and volume at 0 K. The melts were cooled under a load, which was chosen to bring six trial glasses near their measured densities. So fast a quench leaves more disorder than a real glass has, and the composition may really crystallise or unmix.", "cell": "Number 1 of 6. One cell's values scatter about the glass's.", "atoms_in_the_cell": {"In": 12, "Se": 92}, "structure": {"method": "A learned potential's quench, last relaxed in r²SCAN+rVV10 by our DFT code.", "cubic_cell_side_angstrom": 14.671, "positions_angstrom": {"In": [[0.09, 5.13, 2.2], [13.45, 1.34, 2.62], [10.17, 12.87, 8.07], [0.44, 2.87, 13.8], [7.82, 10.14, 7.07], [8.31, 10.97, 10.51], [9.82, 7.34, 6.28], [10.74, 10.78, 4.6], [11.92, 7.28, 3.63], [6.28, 13.52, 8.96], [11.1, 3.77, 4.78], [11.32, 14.44, 4.89]], "Se": [[11.99, 10.86, 2.27], [3.38, 7.82, 13.41], [0.79, 13.43, 10.84], [7.93, 11.17, 14.19], [7.48, 7.39, 7.66], [8.37, 4.51, 11.87], [1.75, 5.6, 5.8], [2.19, 3.51, 3.2], [10.02, 10.22, 8.67], [7.94, 12.79, 6.31], [8.46, 7.74, 1.03], [13.26, 3.34, 0.97], [7.81, 2.79, 10.38], [14.31, 9.66, 12.34], [4.44, 12.54, 13.77], [6.37, 6.66, 0.96], [8.49, 9.3, 4.72], [11.34, 8.72, 1.55], [2.02, 0.98, 0.24], [5.19, 2.68, 4.85], [10.26, 3.87, 7.35], [13.28, 8.07, 9.72], [11.39, 5.87, 7.83], [2.1, 6.81, 9.47], [5.08, 8.95, 3.86], [10.88, 1.8, 13.92], [4.92, 2.83, 12.75], [11.6, 1.71, 8.39], [3.74, 8.47, 9.75], [14.12, 13.2, 8.86], [13.34, 5.26, 4.42], [1.48, 0.99, 2.48], [3.21, 9.51, 11.79], [1.41, 8.49, 4.08], [9.79, 2.2, 3.09], [0.75, 13.5, 5.38], [6.16, 1.32, 8.14], [7.04, 1.84, 6.03], [2.86, 2.4, 11.7], [0.37, 10.17, 14.46], [7.51, 2.3, 0.39], [1.85, 5.04, 14.55], [11.53, 12.87, 13.81], [4.34, 13.96, 10.73], [5.09, 8.54, 0.25], [8.15, 7.56, 9.94], [6.53, 1.38, 11.82], [0.31, 7.6, 8.17], [3.14, 1.77, 7.95], [5.3, 5.02, 4.93], [13.01, 1.8, 5.13], [12.16, 14.19, 9.66], [0.13, 7.79, 2.23], [11.91, 9.56, 12.57], [13.04, 6.81, 14.25], [14.17, 5.71, 12.47], [3.42, 3.97, 1.29], [0.54, 4.25, 7.34], [5.49, 1.3, 1.19], [8.61, 13.55, 10.24], [11.36, 11.65, 11.73], [12.15, 12.38, 6.29], [12.71, 5.96, 10.6], [6.8, 6.13, 11.2], [4.19, 12.0, 6.24], [3.15, 3.4, 9.57], [3.15, 8.56, 2.43], [0.27, 12.56, 0.15], [9.64, 5.9, 4.1], [1.34, 12.19, 2.16], [9.9, 0.75, 7.08], [11.91, 14.03, 2.31], [13.97, 1.74, 11.76], [6.45, 12.52, 2.34], [5.99, 0.06, 3.09], [12.09, 8.77, 5.77], [9.51, 7.02, 13.71], [6.06, 10.9, 8.88], [2.71, 12.39, 10.02], [6.7, 13.01, 13.46], [9.78, 14.41, 13.64], [3.95, 5.74, 6.7], [0.93, 2.01, 6.94], [3.02, 13.39, 4.78], [4.02, 9.63, 5.8], [14.45, 11.81, 3.96], [11.79, 2.6, 11.91], [4.45, 11.8, 1.41], [8.28, 3.72, 2.05], [7.56, 9.57, 12.5], [11.08, 5.52, 14.62], [9.05, 13.01, 4.23]]}}, "density": {"method": "The volume that VASP's r²SCAN+rVV10 gave after the learned potential's quench.", "known_error": "It was about 4% under the measured density in 32 chalcogenide glasses and films.", "g_per_cm3": 4.55}, "thermal_conductivity": {"method": "Calculated by the harmonic theory of Allen and Feldman, in r²SCAN+rVV10 without spin, by our plane-wave PAW DFT code. That relaxed the cell's atoms again at its volume, to 0.003 eV/Å, and found its force constants by perturbation theory, at 300 eV and Γ. They were interpolated to 4×4×4 wavevectors. The long-ranged forces of the Born charges are left out in this cell, where the filled and empty levels at that k-point, which may be a defect's, lie within 0.5 eV, and the levels there are smeared by 0.05 eV. A mode's diffusivity sums its couplings to the others by the heat flux, and we gave that sum's delta function a Gaussian's standard deviation of 0.33 meV, which is four spacings of the lower half of the modes. The modes have Bose–Einstein statistics, and the structure is frozen at every temperature. Anharmonicity, the long free paths of sound waves, any electrons' heat and a film's interfaces are left out.", "known_error": "It usually reads low, and it failed its check on changes. For about 35 chalcogenide glasses and films at room temperature, it gave a median of about 0.75 of the measured value, and 0.6 to 1.15 for eight in ten. Most bulk selenides read about 0.7, as did Ge₂Sb₂Te₅, the best-measured film, while one laboratory's films and two Te-rich glasses mostly read high. It followed the changes among bulk Ge–Ga–Se glasses, but among like tellurides it did worse than assuming none. Other temperatures are unchecked, and many such glasses soften or crystallise below 600 K.", "cautions": ["Some of these results are doubtful; see the notes after them."], "at_300_k_w_per_m_k": 0.145, "along_x_y_and_z_at_300_k_w_per_m_k": [0.135, 0.164, 0.136], "by_temperature_w_per_m_k": {"100 K": 0.135, "150 K": 0.141, "200 K": 0.143, "250 K": 0.144, "300 K": 0.145, "400 K": 0.146, "500 K": 0.146, "600 K": 0.146}, "notes_on_the_results": {"cautions": ["In this cell, some interpolated modes away from Γ are imaginary, and are left out."]}}, "run_times": ["r²SCAN+rVV10 relaxation, perturbation theory and Allen–Feldman sums in our DFT code (104 atoms): 1,236 s on 16 vCPUs (AMD EPYC)."]}